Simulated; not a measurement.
{"formula": "Na3TlCe2Se6", "space_group": "C2/m", "property": "electric field gradients and quadrupole couplings", "method": {"name": "r²SCAN+rVV10", "program": "dft", "known_error": "In our tests on 74 crystals, none a known magnet or with a U, 83 quadrupole couplings lay typically 10% from the measured ones, but small ones can be far off, and in four salts with nearly degenerate d orbitals Fe's Mössbauer splittings were mostly 1.6 to 3 times too large."}, "notes": ["The gradients are for atoms at rest. Vzz is the tensor's principal value of largest size. A coupling is the size of eQVzz/h, for the isotope's tabulated quadrupole moment Q (Stone, IAEA, INDC(NDS)-0833, 2021). A site's number counts its element's sites in the structure's order.", "Spin–orbit coupling is left out, which can move the gradients at and beside Tl and Ce. In our tests it moved some heavy elements' by next to nothing, and Bi's in Bi₂Se₃ by over half.", "We haven't compared a gradient at Tl with measurement, so the known error doesn't cover it.", "The gradients are those of the magnetic state, whose order, uneven filling of the orbitals or slight distortion can give a site a gradient or an asymmetry that the structure's symmetry forbids. Where it makes a site's atoms differ, the largest is given. An NQR line leaves out the hyperfine field of that order, which would split it.", "The remaining notes are on the crystal's structure and ground state.", "r²SCAN leaves the 4f electron of trivalent Ce at the Fermi level, which can make an insulator a metal. A partly filled 4f shell has several states in r²SCAN, and a calculation can end in one that is up to 0.1 eV per atom above the lowest.", "r²SCAN+rVV10 can give a metal moments that are too large, or that the real one lacks, and can choose the wrong order."], "caution": "Some of these results are doubtful; see the notes after them.", "values": {"sites": {"Na1": {"Vzz_1e21_V_per_m2": -0.15, "asymmetry": 0.26, "Vzz_axis": "at 45° to its shortest bond (to Se)", "isotope": "23Na", "quadrupole_coupling_size_MHz": 0.371, "highest_NQR_line_MHz": 0.188}, "Na2": {"Vzz_1e21_V_per_m2": -0.07, "asymmetry": 0.89, "Vzz_axis": "along a (towards a neighbouring Se)", "isotope": "23Na", "quadrupole_coupling_size_MHz": 0.186, "highest_NQR_line_MHz": 0.105}, "Tl": {"Vzz_1e21_V_per_m2": 6.74, "asymmetry": 0.19}, "Ce": {"Vzz_1e21_V_per_m2": null}, "Se1": {"Vzz_1e21_V_per_m2": 0.88, "asymmetry": 0.78}, "Se2": {"Vzz_1e21_V_per_m2": 10.7, "asymmetry": 0.06}, "Se3": {"Vzz_1e21_V_per_m2": -16.9, "asymmetry": 0.04}}}, "structure": {"cell": {"a": 18.505, "b": 4.198, "c": 8.426, "beta": 103.47}, "sites": [["Na", "2a", 0, 0, 0], ["Na", "4i", 0.3363, 0, 0.6703], ["Tl", "2c", 0, 0, 0.5], ["Ce", "4i", 0.3351, 0, 0.1768], ["Se", "4i", 0.1699, 0, 0.0721], ["Se", "4i", 0.1677, 0, 0.5861], ["Se", "4i", 0.4983, 0, 0.2558]], "relaxed_in": "r²SCAN+rVV10", "starting_structure": "a calculated one from the Alexandria database"}, "ground_state": {"method": "r²SCAN+rVV10", "program": "dft", "energy_above_hull_meV_per_atom": 37, "magnetic_order": "antiferromagnetic", "kind_of_order_is_decided_in_this_method": false}, "notes_on_the_results": {"notes": ["In 10²¹ V/m², Vzz comes out as −2.03 (asymmetry 0.74) at Ce. That isn't given as a value, since the f shell may be partly filled, and this calculation can't be relied on for which of its orbitals are filled.", "At Tl, Se1, Se2 and Se3, a coarser mesh of k-points may change the gradient by up to a quarter, or by 0.04 × 10²¹ V/m² where it is small.", "Where the asymmetry is near 1, Vzz's sign and axis say little.", "The remaining notes are on the crystal's structure and ground state.", "The magnetic order is undecided, since the states that were compared may fill their orbitals differently."]}, "run_times": {"this_property": ["r²SCAN+rVV10 single point with electric field gradients, 2 runs (24 atoms, spin-polarised): 4.5 min (144 k-points) and 17 min (320 k-points) on 16 vCPUs (Intel Xeon)."]}}